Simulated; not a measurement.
{"formula": "Dy2SnS5", "space_group": "Pbam", "property": "phonon spectrum", "method": {"name": "harmonic phonons by finite displacements in r²SCAN", "program": "Our DFT code for the forces and phonopy 4.13 for the interpolation, with our own scripts for the force constants and sums", "known_error": "In our tests of r²SCAN on insulators without moments, the highest optical frequency at Γ, without any longitudinal shift, was typically 1.3% from the measured one (91 crystals) and the entropy at 298 K 1.2% (62), with nine in ten within about 6 and 4%, but one soft polar mode was 30% too low."}, "notes": ["The force constants are from frozen waves at 8 distinct wavevectors, on a superlattice that is at least 7 Å across.", "The LO–TO splitting is from Born charges and ε∞ found by perturbation theory in our DFT code with r²SCAN.", "The optical frequencies at Γ are without the shift of the longitudinal modes.", "On a superlattice under 10 Å across the displacements may be off by 5% or more, since it has few of the long waves on which they rest.", "The sums over the modes are given whether or not the crystal survives to each temperature, and leave out anharmonicity and thermal expansion.", "The sums also lack the part of the 4f electrons that are held in the core.", "An instability between the calculated wavevectors could be missed, as could a weak one to a uniform strain.", "The Debye temperature is that of a Debye spectrum with the same mean frequency, and can lie far from the usual one, which rests on the sound waves.", "The dispersion's lines are in the reciprocal axes of the conventional cell, and run from Γ up to the wave that doubles the primitive cell. A point with * is interpolated, which is least sure for the lowest branches, and can make a real mode imaginary. At ζ = 0 the longitudinal modes have their shift for that direction. On a superlattice under 10 Å across, a low mode with * can be off by half or more, as one was in our test of HfVGe.", "Wavevectors q are in the reciprocal axes of the conventional cell.", "Our tests of these vibrations against measurement had no crystal with a partly filled 4f shell in the core.", "The values leave out spin–orbit coupling.", "The remaining notes are on the crystal's structure and ground state.", "Dy is calculated as trivalent, with its 4f electrons held in the core, so their moment and levels are left out. Its PAW file is pslibrary's, regenerated with an added f projector that was set by agreement with VASP.", "The ground state's values with spin–orbit coupling are our DFT code's without it, plus the changes that VASP finds in r²SCAN, since our DFT code can't add it with our PAW files that hold 4f electrons in the core."], "values": {"has_imaginary_modes": false, "highest_frequency_cm-1": 351, "optical_frequencies_at_gamma_cm-1": [60, 66, 68, 69, 78, 80, 81, 91, 102, 105, 109, 126, 132, 132, 136, 153, 162, 172, 174, 177, 179, 192, 200, 205, 230, 233, 234, 238, 243, 248, 252, 256, 256, 257, 280, 283, 287, 287, 291, 297, 302, 326, 331, 338, 349], "highest_longitudinal_frequency_at_gamma_cm-1": 351, "frequencies_at_zone_boundary_cm-1": {"q = (0, 1/2, 0)": [38, 38, 43, 43, 73, 73, 77, 77, 83, 83, 89, 89, 97, 97, 113, 113, 150, 150, 160, 160, 173, 173, 178, 178, 192, 192, 232, 232, 243, 243, 245, 245, 246, 246, 257, 257, 275, 275, 285, 285, 295, 295, 302, 302, 334, 334, 348, 348], "q = (1/2, 0, 0)": [50, 50, 51, 51, 70, 70, 79, 79, 84, 84, 85, 85, 94, 94, 132, 132, 143, 143, 164, 164, 174, 174, 174, 174, 185, 185, 220, 220, 236, 236, 240, 240, 260, 260, 269, 269, 272, 272, 280, 280, 289, 289, 314, 314, 324, 324, 343, 343], "q = (0, 0, 1/2)": [58, 70, 71, 78, 78, 81, 86, 90, 93, 94, 101, 107, 119, 138, 144, 153, 164, 170, 173, 175, 189, 202, 203, 203, 204, 206, 222, 223, 225, 230, 236, 249, 253, 262, 265, 269, 279, 283, 285, 289, 297, 298, 308, 317, 320, 329, 337, 342], "q = (1/2, 1/2, 0)": [58, 58, 62, 62, 69, 69, 71, 71, 82, 82, 90, 90, 102, 102, 108, 108, 158, 158, 161, 161, 172, 172, 176, 176, 179, 179, 217, 217, 240, 240, 249, 249, 253, 253, 270, 270, 278, 278, 280, 280, 280, 280, 317, 317, 327, 327, 342, 342], "q = (0, 1/2, 1/2)": [62, 62, 77, 77, 80, 80, 91, 91, 95, 95, 105, 105, 119, 119, 153, 153, 168, 168, 172, 172, 195, 195, 204, 204, 209, 209, 223, 223, 228, 228, 236, 236, 259, 259, 270, 270, 280, 280, 286, 286, 298, 298, 312, 312, 326, 326, 340, 340], "q = (1/2, 1/2, 1/2)": [65, 65, 72, 72, 82, 82, 90, 90, 97, 97, 106, 106, 121, 121, 155, 155, 158, 158, 174, 174, 187, 187, 218, 218, 220, 220, 222, 222, 240, 240, 242, 242, 243, 243, 261, 261, 264, 264, 283, 283, 315, 315, 319, 319, 320, 320, 336, 336], "q = (1/2, 0, 1/2)": [65, 65, 72, 72, 83, 83, 92, 92, 95, 95, 99, 99, 130, 130, 154, 154, 156, 156, 173, 173, 190, 190, 218, 218, 219, 219, 222, 222, 232, 232, 242, 242, 248, 248, 261, 261, 264, 264, 285, 285, 314, 314, 318, 318, 321, 321, 336, 336]}, "dispersion_cm-1": {"(ζ, 0, 0)": {"ζ = 0": [0, 0, 0, 60, 66, 69, 69, 78, 80, 81, 91, 105, 106, 109, 126, 132, 132, 142, 162, 172, 174, 177, 179, 179, 192, 200, 205, 230, 234, 238, 243, 243, 248, 256, 256, 257, 280, 283, 286, 287, 287, 291, 302, 304, 326, 331, 338, 351], "ζ = 1/4*": [28, 28, 48, 59, 63, 67, 72, 78, 80, 81, 89, 93, 100, 110, 128, 131, 137, 146, 160, 172, 173, 173, 176, 178, 189, 190, 214, 227, 232, 240, 240, 243, 249, 261, 262, 264, 273, 281, 282, 285, 287, 290, 308, 311, 321, 334, 336, 348], "ζ = 1/2": [50, 50, 51, 51, 70, 70, 79, 79, 84, 84, 85, 85, 94, 94, 132, 132, 143, 143, 164, 164, 174, 174, 174, 174, 185, 185, 220, 220, 236, 236, 240, 240, 260, 260, 269, 269, 272, 272, 280, 280, 289, 289, 314, 314, 324, 324, 343, 343]}, "(0, ζ, 0)": {"ζ = 0": [0, 0, 0, 60, 66, 68, 70, 78, 80, 81, 91, 102, 105, 109, 126, 132, 133, 136, 153, 162, 172, 174, 177, 179, 192, 200, 228, 233, 234, 238, 243, 248, 252, 256, 256, 257, 268, 280, 283, 287, 291, 297, 300, 303, 331, 338, 346, 349], "ζ = 1/4*": [20, 22, 37, 54, 59, 74, 75, 76, 80, 85, 91, 93, 108, 109, 112, 115, 144, 147, 156, 161, 173, 173, 177, 179, 191, 197, 229, 233, 237, 239, 244, 247, 249, 253, 257, 257, 270, 279, 283, 287, 292, 299, 299, 303, 331, 337, 347, 349], "ζ = 1/2": [38, 38, 43, 43, 73, 73, 77, 77, 83, 83, 89, 89, 97, 97, 113, 113, 150, 150, 160, 160, 173, 173, 178, 178, 192, 192, 232, 232, 243, 243, 245, 245, 246, 246, 257, 257, 275, 275, 285, 285, 295, 295, 302, 302, 334, 334, 348, 348]}, "(0, 0, ζ)": {"ζ = 0": [0, 0, 0, 60, 66, 68, 69, 78, 80, 81, 91, 102, 105, 109, 126, 132, 132, 136, 153, 162, 174, 177, 179, 192, 200, 202, 205, 230, 233, 234, 238, 243, 252, 256, 256, 257, 277, 280, 287, 287, 291, 297, 302, 321, 326, 331, 338, 349], "ζ = 1/4*": [52, 58, 62, 67, 73, 88, 89, 92, 99, 101, 108, 110, 114, 115, 128, 134, 139, 146, 155, 160, 189, 194, 195, 197, 204, 207, 218, 220, 223, 238, 242, 245, 250, 251, 260, 266, 286, 286, 288, 290, 295, 306, 310, 311, 317, 321, 333, 342], "ζ = 1/2": [58, 70, 71, 78, 78, 81, 86, 90, 93, 94, 101, 107, 119, 138, 144, 153, 164, 170, 173, 175, 189, 202, 203, 203, 204, 206, 222, 223, 225, 230, 236, 249, 253, 262, 265, 269, 279, 283, 285, 289, 297, 298, 308, 317, 320, 329, 337, 342]}}, "density_of_states": {"bin_width_cm-1": 20, "percent_of_modes": [0, 0, 3, 9, 10, 6, 4, 6, 5, 7, 5, 8, 8, 7, 7, 8, 5, 1]}, "mean_frequency_cm-1": 195, "mean_frequency_by_element_cm-1": {"Dy": 102, "Sn": 139, "S": 243}, "debye_temperature_of_the_mean_frequency_K": 374, "widest_gap_cm-1": 0, "zero_point_energy_meV_per_atom": 36.2, "vibrational_free_energy_meV_per_atom": {"50 K": 36, "100 K": 32, "200 K": 16, "298 K": -11, "600 K": -137, "1000 K": -361}, "vibrational_entropy_J_per_K_mol_atoms": {"50 K": 3.0, "100 K": 9.8, "200 K": 22.0, "298 K": 30.8, "600 K": 47.4, "1000 K": 60.0}, "isochoric_heat_capacity_J_per_K_mol_atoms": {"50 K": 6.1, "100 K": 13.8, "200 K": 20.8, "298 K": 22.9, "600 K": 24.4, "1000 K": 24.7}, "isochoric_specific_heat_at_298_K_J_per_g_K": 0.303, "mean_on_site_force_constant_N_per_m": {"Dy": 119, "Sn": 172, "S": 119}, "rms_displacement_along_one_axis_at_298_K_Å": {"Dy": 0.082, "Sn": 0.079, "S": 0.082}, "rms_displacement_along_one_axis_at_0_K_Å": {"Dy": 0.034, "Sn": 0.036, "S": 0.049}, "rms_displacement_by_axis_at_298_K_Å": {"Dy": {"a": 0.095, "b": 0.077, "c": 0.073}, "Sn": {"a": 0.089, "b": 0.076, "c": 0.071}, "S": {"a": 0.084, "b": 0.081, "c": 0.081}}}, "structure": {"cell": {"a": 7.737, "b": 11.321, "c": 3.794}, "sites": [["Dy", "4g", 0.0257, 0.3267, 0], ["Sn", "2b", 0, 0, 0.5], ["S", "2d", 0, 0.5, 0.5], ["S", "4g", 0.1681, 0.0978, 0], ["S", "4h", 0.1778, 0.806, 0.5]], "relaxed_in": "r²SCAN", "starting_structure": "a calculated one from the Materials Project"}, "ground_state": {"method": "r²SCAN", "program": "our DFT code", "energy_above_hull_meV_per_atom": 17, "magnetic_order_without_4f_moments": "none"}, "notes_on_the_results": {"notes": ["The zone's boundary is listed only where a wave doubles the cell. The softest mode there has 64% of its kinetic energy on Dy, 20% on S and 17% on Sn, and moves the atoms mostly along a. Dy moves furthest.", "The spectrum has no gap wider than 6 cm⁻¹.", "The remaining notes are on the crystal's structure and ground state.", "At its size, the gap in r²SCAN is typically 20 to 40% too narrow, by our tests, and can be under half the real one."]}, "run_times": {"this_property": ["Our DFT code, r²SCAN single point, 74 runs: from 16 s (16 atoms, 192 k-points) to 67 s (32 atoms, 96 k-points) on 16 vCPUs (AMD EPYC), summing to 55 min.", "Our DFT code, r²SCAN DFPT permittivity and Born charges with their ground state (16 atoms, 120 k-points, 672-point k-mesh for the field's response in a reduced basis): 5.5 min on 16 vCPUs (AMD EPYC).", "phonopy, phonon spectrum and thermal properties from given force constants (16 atoms): 2 s on 4 vCPUs (AMD EPYC).", "phonopy, phonon density of states from given force constants (16 atoms): 1 s on 4 vCPUs (AMD EPYC).", "phonopy, phonon dispersion from given force constants (16 atoms): 2 s on 4 vCPUs (AMD EPYC).", "Together these used 16 vCPU-hours."]}}